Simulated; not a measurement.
{"series": "Responses to fields and strains: HfO2 with n Ce on cation sites, in a cell of 32 formula units, with the dopants in quasi-random arrangement 2, stress-free", "what_changes": "the number n", "about": "These values are gathered from the members' own records, and the series may have further members that aren't given here. A pair of members is compared in the methods that have both. The methods disagree on it if two put it in opposite orders, each by more than any stated margin, and it's otherwise too close to tell if one is within that margin. Signs are counted likewise. A percentage is null where the mean size is within the margin. Agreement between methods doesn't show that they're right.", "quantities": [{"quantity": "the polar phase's mean static permittivity", "methods_and_checks": ["DFT, for one domain at 0 K, from structures that the learned potential PET-MAD proposed. Each functional has its own relaxations. Against measurements, the static permittivity of stress-free cells in r²SCAN+rVV10 had errors of −31 to +145% (8 values) in HfO2 and its alloys and −11 to +27% (6 values) in ZrO2 and its alloys."], "members": [{"member": "n = 0 (Hf32O64)", "r²SCAN+rVV10": 20.9, "r²SCAN": 21.6, "PBEsol": 22.3, "LDA": 21.1, "HSE06": 20.8}, {"member": "n = 2 (Hf30Ce2O64)", "r²SCAN+rVV10": 22.1, "r²SCAN": 22.8, "PBEsol": 23.5, "LDA": 22.3, "HSE06": 21.9}, {"member": "n = 4 (Hf28Ce4O64)", "r²SCAN+rVV10": 23.5, "r²SCAN": 24.2, "PBEsol": 25.0, "LDA": 23.8, "HSE06": 23.3}], "agreement": {"margin": 0.2, "all methods": {"on_each_member's_sign": {"agree": 3, "disagree": 0}, "on_each_pair's_order": {"agree": 3, "disagree": 0}}, "r²SCAN against r²SCAN+rVV10": {"on_each_member's_sign": {"agree": 3, "disagree": 0}, "on_each_pair's_order": {"agree": 3, "disagree": 0}, "mean_difference": 0.7, "mean_absolute_difference_as_percent_of_the_mean_size": 3.2, "mean_absolute_difference_in_changes_between_members_as_percent_of_their_mean_size": 0.0}, "PBEsol against r²SCAN+rVV10": {"on_each_member's_sign": {"agree": 3, "disagree": 0}, "on_each_pair's_order": {"agree": 3, "disagree": 0}, "mean_difference": 1.43, "mean_absolute_difference_as_percent_of_the_mean_size": 6.5, "mean_absolute_difference_in_changes_between_members_as_percent_of_their_mean_size": 3.8}, "LDA against r²SCAN+rVV10": {"on_each_member's_sign": {"agree": 3, "disagree": 0}, "on_each_pair's_order": {"agree": 3, "disagree": 0}, "mean_difference": 0.233, "mean_absolute_difference_as_percent_of_the_mean_size": 1.1, "mean_absolute_difference_in_changes_between_members_as_percent_of_their_mean_size": 3.8}, "HSE06 against r²SCAN+rVV10": {"on_each_member's_sign": {"agree": 3, "disagree": 0}, "on_each_pair's_order": {"agree": 3, "disagree": 0}, "mean_difference": -0.167, "mean_absolute_difference_as_percent_of_the_mean_size": 0.8, "mean_absolute_difference_in_changes_between_members_as_percent_of_their_mean_size": 3.8}}}, {"quantity": "the polar phase's e33, in C/m²", "methods_and_checks": ["DFT, for one domain at 0 K, from structures that the learned potential PET-MAD proposed. Each functional has its own relaxations. Signs are for an axis along the polarisation, as counted from the fluorite structure. This quantity wasn't checked against measurements in HfO2 or ZrO2."], "members": [{"member": "n = 0 (Hf32O64)", "r²SCAN+rVV10": -1.4, "r²SCAN": -1.27, "PBEsol": -1.34, "LDA": -1.47, "HSE06": -1.3}, {"member": "n = 2 (Hf30Ce2O64)", "r²SCAN+rVV10": -1.49, "r²SCAN": -1.35, "PBEsol": -1.41, "LDA": -1.56, "HSE06": -1.36}, {"member": "n = 4 (Hf28Ce4O64)", "r²SCAN+rVV10": -1.62, "r²SCAN": -1.45, "PBEsol": -1.51, "LDA": -1.69, "HSE06": -1.43}], "agreement": {"margin": 0.015, "all methods": {"on_each_member's_sign": {"agree": 3, "disagree": 0}, "on_each_pair's_order": {"agree": 3, "disagree": 0}}, "r²SCAN against r²SCAN+rVV10": {"on_each_member's_sign": {"agree": 3, "disagree": 0}, "on_each_pair's_order": {"agree": 3, "disagree": 0}, "mean_difference": 0.147, "mean_absolute_difference_as_percent_of_the_mean_size": 9.8, "mean_absolute_difference_in_changes_between_members_as_percent_of_their_mean_size": 18.2}, "PBEsol against r²SCAN+rVV10": {"on_each_member's_sign": {"agree": 3, "disagree": 0}, "on_each_pair's_order": {"agree": 3, "disagree": 0}, "mean_difference": 0.0833, "mean_absolute_difference_as_percent_of_the_mean_size": 5.5, "mean_absolute_difference_in_changes_between_members_as_percent_of_their_mean_size": 22.7}, "LDA against r²SCAN+rVV10": {"on_each_member's_sign": {"agree": 3, "disagree": 0}, "on_each_pair's_order": {"agree": 3, "disagree": 0}, "mean_difference": -0.07, "mean_absolute_difference_as_percent_of_the_mean_size": 4.7, "mean_absolute_difference_in_changes_between_members_as_percent_of_their_mean_size": 0.0}, "HSE06 against r²SCAN+rVV10": {"on_each_member's_sign": {"agree": 3, "disagree": 0}, "on_each_pair's_order": {"agree": 3, "disagree": 0}, "mean_difference": 0.14, "mean_absolute_difference_as_percent_of_the_mean_size": 9.3, "mean_absolute_difference_in_changes_between_members_as_percent_of_their_mean_size": 40.9}}}, {"quantity": "the polar phase's d33 with its plane clamped, in pm/V", "methods_and_checks": ["DFT, for one domain at 0 K, from structures that the learned potential PET-MAD proposed. Each functional has its own relaxations. Signs are for an axis along the polarisation, as counted from the fluorite structure. This quantity wasn't checked against measurements in HfO2 or ZrO2."], "members": [{"member": "n = 0 (Hf32O64)", "r²SCAN+rVV10": -3.42, "r²SCAN": -3.1, "PBEsol": -3.42, "LDA": -3.64, "HSE06": -3.11}, {"member": "n = 2 (Hf30Ce2O64)", "r²SCAN+rVV10": -3.77, "r²SCAN": -3.38, "PBEsol": -3.71, "LDA": -3.97, "HSE06": -3.34}, {"member": "n = 4 (Hf28Ce4O64)", "r²SCAN+rVV10": -4.28, "r²SCAN": -3.78, "PBEsol": -4.1, "LDA": -4.45, "HSE06": -3.61}], "agreement": {"margin": 0.05, "all methods": {"on_each_member's_sign": {"agree": 3, "disagree": 0}, "on_each_pair's_order": {"agree": 3, "disagree": 0}}, "r²SCAN against r²SCAN+rVV10": {"on_each_member's_sign": {"agree": 3, "disagree": 0}, "on_each_pair's_order": {"agree": 3, "disagree": 0}, "mean_difference": 0.403, "mean_absolute_difference_as_percent_of_the_mean_size": 10.5, "mean_absolute_difference_in_changes_between_members_as_percent_of_their_mean_size": 20.9}, "PBEsol against r²SCAN+rVV10": {"on_each_member's_sign": {"agree": 3, "disagree": 0}, "on_each_pair's_order": {"agree": 3, "disagree": 0}, "mean_difference": 0.08, "mean_absolute_difference_as_percent_of_the_mean_size": 2.1, "mean_absolute_difference_in_changes_between_members_as_percent_of_their_mean_size": 20.9}, "LDA against r²SCAN+rVV10": {"on_each_member's_sign": {"agree": 3, "disagree": 0}, "on_each_pair's_order": {"agree": 3, "disagree": 0}, "mean_difference": -0.197, "mean_absolute_difference_as_percent_of_the_mean_size": 5.1, "mean_absolute_difference_in_changes_between_members_as_percent_of_their_mean_size": 5.8}, "HSE06 against r²SCAN+rVV10": {"on_each_member's_sign": {"agree": 3, "disagree": 0}, "on_each_pair's_order": {"agree": 3, "disagree": 0}, "mean_difference": 0.47, "mean_absolute_difference_as_percent_of_the_mean_size": 12.3, "mean_absolute_difference_in_changes_between_members_as_percent_of_their_mean_size": 41.9}}}, {"quantity": "the tetragonal phase's mean static permittivity", "methods_and_checks": ["DFT, for one domain at 0 K, from structures that the learned potential PET-MAD proposed. Each functional has its own relaxations. Against measurements, the static permittivity of stress-free cells in r²SCAN+rVV10 had errors of −31 to +145% (8 values) in HfO2 and its alloys and −11 to +27% (6 values) in ZrO2 and its alloys."], "members": [{"member": "n = 0 (Hf32O64)", "r²SCAN+rVV10": 79.6, "r²SCAN": 122.1, "PBEsol": 85.4, "LDA": 56.2, "HSE06": 81.3}, {"member": "n = 2 (Hf30Ce2O64)", "r²SCAN+rVV10": 82.6, "r²SCAN": 140.0, "PBEsol": 85.2, "LDA": 54.7, "HSE06": 86.7}, {"member": "n = 4 (Hf28Ce4O64)", "note": "In every method the tetragonal cell has distorted with the cell's own period, and only 32 to 50% of the Hf and Zr that could have eight bonds keep them. That can halve its permittivity. The tetragonal phase's ions don't respond linearly to fields of ±1 MV/cm in r²SCAN+rVV10, so its linear values may hold only for much smaller ones.", "r²SCAN+rVV10": 37.1, "r²SCAN": 37.0, "PBEsol": 39.0, "LDA": 41.1, "HSE06": 36.0}], "agreement": {"margin": 0.6, "all methods": {"on_each_member's_sign": {"agree": 3, "disagree": 0}, "on_each_pair's_order": {"agree": 2, "disagree": 1}}, "r²SCAN against r²SCAN+rVV10": {"on_each_member's_sign": {"agree": 3, "disagree": 0}, "on_each_pair's_order": {"agree": 3, "disagree": 0}, "mean_difference": 33.3, "mean_absolute_difference_as_percent_of_the_mean_size": 50.2, "mean_absolute_difference_in_changes_between_members_as_percent_of_their_mean_size": 126.4}, "PBEsol against r²SCAN+rVV10": {"on_each_member's_sign": {"agree": 3, "disagree": 0}, "on_each_pair's_order": {"agree": 2, "disagree": 0, "too_close_to_tell": 1}, "mean_difference": 3.43, "mean_absolute_difference_as_percent_of_the_mean_size": 5.2, "mean_absolute_difference_in_changes_between_members_as_percent_of_their_mean_size": 8.6}, "LDA against r²SCAN+rVV10": {"on_each_member's_sign": {"agree": 3, "disagree": 0}, "on_each_pair's_order": {"agree": 2, "disagree": 1}, "mean_difference": -15.8, "mean_absolute_difference_as_percent_of_the_mean_size": 27.7, "mean_absolute_difference_in_changes_between_members_as_percent_of_their_mean_size": 70.1}, "HSE06 against r²SCAN+rVV10": {"on_each_member's_sign": {"agree": 3, "disagree": 0}, "on_each_pair's_order": {"agree": 3, "disagree": 0}, "mean_difference": 1.57, "mean_absolute_difference_as_percent_of_the_mean_size": 3.5, "mean_absolute_difference_in_changes_between_members_as_percent_of_their_mean_size": 11.4}}}, {"quantity": "the monoclinic phase's mean static permittivity", "methods_and_checks": ["DFT, for one domain at 0 K, from structures that the learned potential PET-MAD proposed. Each functional has its own relaxations. Against measurements, the static permittivity of stress-free cells in r²SCAN+rVV10 had errors of −31 to +145% (8 values) in HfO2 and its alloys and −11 to +27% (6 values) in ZrO2 and its alloys."], "members": [{"member": "n = 0 (Hf32O64)", "r²SCAN+rVV10": 17.3, "r²SCAN": 17.6, "PBEsol": 18.2, "LDA": 17.5, "HSE06": 17.0}, {"member": "n = 2 (Hf30Ce2O64)", "r²SCAN+rVV10": 18.2, "r²SCAN": 18.6, "PBEsol": 19.2, "LDA": 18.3, "HSE06": 17.8}, {"member": "n = 4 (Hf28Ce4O64)", "r²SCAN+rVV10": 19.2, "r²SCAN": 19.7, "PBEsol": 20.1, "LDA": 19.2, "HSE06": 18.8}], "agreement": {"margin": 0.2, "all methods": {"on_each_member's_sign": {"agree": 3, "disagree": 0}, "on_each_pair's_order": {"agree": 3, "disagree": 0}}, "r²SCAN against r²SCAN+rVV10": {"on_each_member's_sign": {"agree": 3, "disagree": 0}, "on_each_pair's_order": {"agree": 3, "disagree": 0}, "mean_difference": 0.4, "mean_absolute_difference_as_percent_of_the_mean_size": 2.2, "mean_absolute_difference_in_changes_between_members_as_percent_of_their_mean_size": 10.5}, "PBEsol against r²SCAN+rVV10": {"on_each_member's_sign": {"agree": 3, "disagree": 0}, "on_each_pair's_order": {"agree": 3, "disagree": 0}, "mean_difference": 0.933, "mean_absolute_difference_as_percent_of_the_mean_size": 5.1, "mean_absolute_difference_in_changes_between_members_as_percent_of_their_mean_size": 5.3}, "LDA against r²SCAN+rVV10": {"on_each_member's_sign": {"agree": 3, "disagree": 0}, "on_each_pair's_order": {"agree": 3, "disagree": 0}, "mean_difference": 0.1, "mean_absolute_difference_as_percent_of_the_mean_size": 0.5, "mean_absolute_difference_in_changes_between_members_as_percent_of_their_mean_size": 10.5}, "HSE06 against r²SCAN+rVV10": {"on_each_member's_sign": {"agree": 3, "disagree": 0}, "on_each_pair's_order": {"agree": 3, "disagree": 0}, "mean_difference": -0.367, "mean_absolute_difference_as_percent_of_the_mean_size": 2.0, "mean_absolute_difference_in_changes_between_members_as_percent_of_their_mean_size": 5.3}}}]}